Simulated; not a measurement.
{"formula": "KGdCdTe3", "space_group": "Cmcm", "property": "magnetic ground state among collinear orders", "method": {"name": "r²SCAN+rVV10", "program": "dft", "known_error": "On compounds whose moments are Gd's in our tests, it told rightly whether a magnet has a net moment or is an antiferromagnet in 74 of 88, and gave a net moment to 14 of the 68 antiferromagnets. Its competing phases and elements may have used any of our builds. Put on one zero, their energies agreed within 0.13 meV per atom in nine of ten, but about one magnetic run in fifty ended in another state."}, "notes": ["The moments are spins alone, and a site's is that within a sphere whose radius is about 0.4 of its atom's shortest bond.", "The values with spin–orbit coupling rest on a further run, with no atom moved and the spins started along c. All the others leave it out.", "The gap in r²SCAN+rVV10 is typically 20 to 30% too narrow, by our tests.", "With spin–orbit coupling a gap in r²SCAN+rVV10 is usually too narrow, so it needn't be nearer the real one than the gap without."], "caution": "Some of these results are doubtful; see the notes after them.", "values": {"magnetic_order": "antiferromagnetic", "kind_of_order_is_decided_in_this_method": true, "net_moment_μB_per_formula_unit": 0.0, "site_moments_μB": {"Gd": [7.02, -7.02]}, "with_spin_orbit": {"sizes_of_spin_moments_μB": {"Gd": 7.0}}, "without_it_on_the_same_k_points": {"sizes_of_spin_moments_μB": {"Gd": 7.02}}, "list_of_orders": [{"order": "the ground state's order (spins opposed in all of the Gd–Gd pairs at 4.49 Å, all at 5.89 Å and half at 8.06 Å)", "energy_meV_per_magnetic_atom": -1.7}, {"order": "spins opposed in all of the Gd–Gd pairs at 4.49 Å, half at 5.89 Å and half at 8.06 Å", "energy_meV_per_magnetic_atom": -1.2}, {"order": "spins opposed in all of the Gd–Gd pairs at 4.49 Å, none at 5.89 Å and half at 8.06 Å", "energy_meV_per_magnetic_atom": -0.9}, {"order": "spins opposed in none of the Gd–Gd pairs at 4.49 Å, all at 5.89 Å and all at 8.06 Å", "energy_meV_per_magnetic_atom": -0.8}, {"order": "parallel spins", "energy_meV_per_magnetic_atom": 0}]}, "structure": {"cell": {"a": 4.486, "b": 15.489, "c": 11.783}, "sites": [["K", "4c", 0, 0.2451, 0.25], ["Gd", "4a", 0, 0, 0], ["Cd", "4c", 0, 0.5357, 0.25], ["Te", "4c", 0, 0.9221, 0.25], ["Te", "8f", 0, 0.365, 0.5527]], "relaxed_in": "r²SCAN+rVV10", "starting_structure": "a calculated one from the Alexandria database"}, "ground_state": {"method": "r²SCAN+rVV10", "program": "dft", "energy_above_hull_meV_per_atom": 18}, "notes_on_the_results": {"notes": ["By their coarse meshes of k-points, the list's energies can be several meV off.", "Spins are opposed in all of the Gd–Gd pairs at 4.49 Å and in all at 5.89 Å. The spins form alternating (112) layers, 3.5 Å apart.", "This is the lowest state found from nine collinear starts. The list's distances and energies, per Gd, are from rougher runs with fewer k-points, on the structure relaxed from parallel spins. With the full k-points, and relaxed only where that promised a gain, this state lies 1.1 meV per Gd below parallel spins. Relaxing this order promised next to no gain, so its structure is the one to which the parallel start relaxed. The list leaves out further states, from −0.8 up.", "The ground state's band edges weren't searched for again with spin–orbit coupling, so its gap with that may be too wide."]}}